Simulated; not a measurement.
{"formula": "Cs2C2", "space_group": "P-62m", "property": "elastic stiffness", "method": {"name": "r²SCAN, from the stresses under small strains with the atoms relaxed, at 0 K", "program": "dft", "known_error": "In our tests of r²SCAN on semiconductors and insulators without moments, the bulk modulus was typically 6% from the measured one (167 crystals), and the shear modulus 4%, mostly too high (57)."}, "notes": ["The remaining notes are on the crystal's structure and ground state.", "The gap in r²SCAN is typically 20 to 30% too narrow, by our tests."], "caution": "Some of these results are doubtful; see the notes after them.", "structure": {"cell": {"a": 8.611, "c": 5.965}, "sites": [["Cs", "3f", 0.2667, 0, 0], ["Cs", "3g", 0.5987, 0, 0.5], ["C", "2e", 0, 0, 0.3944], ["C", "4h", "1/3", "2/3", 0.1057]], "relaxed_in": "r²SCAN", "starting_structure": "a calculated one from the Open Quantum Materials Database"}, "values": {"bulk_modulus_GPa": null, "shear_modulus_GPa": null, "young_modulus_GPa": null, "poisson_ratio": null, "elastically_stable": null, "elastic_constants_GPa": null, "density_g_per_cm3": 3.77}, "ground_state": {"method": "r²SCAN", "program": "dft", "energy_above_hull_meV_per_atom": 237, "magnetic_order": "none"}, "notes_on_the_results": {"notes": ["A strain of about 1% moves atoms by up to 0.42 Å, and that cell ends about 3 meV per atom below the relaxed crystal. So the crystal is unstable, or only a small barrier keeps it from a lower structure, and there are no reliable elastic constants. Atoms of the site C1, counting that element's sites in the structure's order, move furthest, one of them roughly along [1−1−1], under the strain ε₁ = −0.2%, ε₂ = −0.8%, ε₄ = −0.7%, ε₅ = +1.3%, ε₆ = −0.9% (x along a and y in the plane of a and b).", "A linear fit to the stresses all the same gives, in GPa, C₁₁ = 26.0, C₁₂ = 13.4, C₁₃ = 9.2, C₃₃ = 27.8, C₄₄ = −19.3 (atoms relaxed under strains of about 1%, x along a and y in the plane of a and b). By those the crystal would be mechanically unstable, but such a fit can't show that it is. These numbers may be far off, and don't count as results.", "That fit includes the lower structure's stress, so its numbers aren't this crystal's.", "The remaining notes are on the crystal's structure and ground state.", "Another structure of this formula, one from the Materials Project in space group Pnma, lies 9 meV per atom below the crystal."]}, "run_times": {"this_property": ["r²SCAN relaxation in a fixed cell for the elastic constants, 2 runs (12 atoms, 80 k-points, 4 steps): 31 to 32 s each on 4 vCPUs (Intel Xeon).", "r²SCAN relaxation in a fixed cell for the elastic constants, 2 runs (12 atoms, 80 k-points, 7 steps): 36 to 50 s each on 16 vCPUs (Intel Xeon).", "Together these used 27 vCPU-minutes."]}}